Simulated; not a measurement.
{"material": "amorphous Ti₅₇La₃₁Al₁₂ oxide", "nominal_atomic_percent": {"Al": 4.31, "La": 11.13, "O": 64.09, "Ti": 20.47}, "how_its_cells_were_made": "The learned potential PET-MAD-S 1.6 cooled 6 melts of about 101 atoms (starting temperature 3600 to 4100 K) at 79 to 91 K/ps, with its pressure corrected to DFT's, to 45% of their starting temperature, and then to 300 K in a few ps. VASP, in r²SCAN+rVV10 without spin, then relaxed each glass's atoms and volume at 0 K. Springs kept the hot anions from pairing. So fast a quench leaves more disorder than a real glass has, and the composition may really crystallise or unmix.", "cell": "Number 4 of 6. One cell's values scatter about the glass's.", "atoms_in_the_cell": {"Al": 4, "La": 12, "O": 64, "Ti": 20}, "structure": {"method": "A learned potential's quench, last relaxed in r²SCAN+rVV10 by our DFT code.", "cubic_cell_side_angstrom": 10.843, "positions_angstrom": {"Al": [[1.71, 1.35, 0.05], [8.19, 2.43, 1.96], [8.56, 4.81, 6.99], [2.31, 2.28, 2.53]], "La": [[7.0, 6.03, 4.4], [5.09, 4.02, 2.21], [7.74, 10.06, 4.16], [7.1, 7.65, 7.84], [6.05, 1.8, 9.6], [10.53, 2.37, 4.76], [2.12, 0.79, 7.49], [2.1, 5.77, 4.15], [7.85, 5.07, 0.19], [1.77, 9.8, 4.13], [7.2, 9.04, 0.39], [4.8, 4.51, 7.21]], "O": [[5.28, 7.8, 1.29], [0.66, 7.78, 9.99], [1.42, 0.83, 1.7], [8.73, 8.45, 9.34], [1.71, 5.54, 0.6], [0.48, 8.8, 1.93], [0.92, 6.56, 7.4], [5.68, 3.59, 4.88], [3.7, 10.28, 5.92], [0.42, 7.82, 4.85], [7.02, 5.19, 2.39], [4.54, 0.28, 8.38], [1.54, 4.17, 9.0], [2.34, 0.17, 9.8], [8.31, 3.78, 5.59], [7.06, 5.07, 7.83], [6.41, 1.91, 7.11], [0.89, 2.66, 6.82], [4.36, 5.3, 0.4], [3.22, 7.92, 4.78], [6.45, 6.62, 10.0], [0.32, 2.0, 10.05], [4.66, 6.06, 3.51], [5.32, 8.67, 9.41], [10.39, 0.2, 3.56], [4.17, 1.71, 2.5], [10.01, 4.42, 7.83], [8.9, 9.52, 2.07], [8.96, 9.02, 6.16], [8.66, 0.91, 5.84], [9.28, 1.24, 1.21], [0.29, 4.73, 5.3], [0.51, 0.13, 5.93], [5.62, 1.0, 4.79], [2.62, 2.86, 0.59], [0.93, 3.46, 2.7], [4.27, 3.46, 9.27], [3.44, 6.16, 9.03], [2.26, 1.43, 4.21], [6.48, 10.51, 2.23], [0.16, 8.94, 7.6], [2.88, 8.86, 8.1], [3.77, 9.71, 2.79], [3.82, 2.14, 6.43], [8.75, 2.76, 9.61], [4.79, 10.79, 0.13], [9.27, 3.86, 1.97], [7.67, 0.23, 10.03], [10.47, 10.34, 10.73], [8.5, 7.66, 3.79], [6.17, 9.65, 6.55], [10.22, 4.84, 10.64], [0.1, 6.26, 2.41], [7.86, 1.97, 3.61], [3.03, 8.14, 10.64], [2.67, 7.37, 2.35], [5.26, 6.96, 6.51], [2.74, 4.92, 6.29], [3.25, 3.64, 3.66], [8.7, 7.14, 1.01], [8.85, 6.46, 6.43], [5.76, 8.41, 4.22], [9.88, 0.18, 8.47], [6.81, 2.81, 0.9]], "Ti": [[4.79, 0.07, 1.96], [9.62, 7.75, 2.39], [10.43, 10.64, 1.83], [7.07, 2.39, 5.3], [9.76, 10.57, 6.7], [10.41, 7.58, 6.35], [5.25, 0.39, 6.62], [0.06, 4.63, 1.6], [1.08, 4.5, 6.91], [1.56, 7.38, 0.94], [10.54, 3.63, 9.38], [4.72, 6.96, 10.46], [4.64, 8.52, 5.73], [4.43, 7.77, 2.92], [2.96, 4.35, 10.21], [3.84, 9.76, 9.61], [10.35, 9.14, 9.33], [3.97, 2.16, 4.63], [2.04, 7.4, 8.68], [9.3, 1.05, 10.1]]}}, "density": {"method": "The volume that VASP's r²SCAN+rVV10 gave after the learned potential's quench.", "known_error": "It was 4% from the measured density (root mean square) in 45 oxide glasses and dense films.", "g_per_cm3": 4.89}, "thermal_conductivity": {"method": "Calculated by the harmonic theory of Allen and Feldman, in r²SCAN+rVV10 without spin, by our plane-wave PAW DFT code. That relaxed the cell's atoms again at its volume, to 0.003 eV/Å, and found its force constants by perturbation theory, at 500 eV and Γ. They were interpolated to 4×4×4 wavevectors, with the long-ranged forces of the Born charges. A mode's diffusivity sums its couplings to the others by the heat flux, and we gave that sum's delta function a Gaussian's standard deviation of 1.1 meV, which is four spacings of the lower half of the modes. The modes have Bose–Einstein statistics, and the structure is frozen at every temperature. Anharmonicity, the long free paths of sound waves, any electrons' heat and a film's interfaces are left out.", "known_error": "It usually reads low, and it failed its check on films. For about 55 bulk oxide glasses at room temperature, it gave a median 0.8 of the measured value, and 0.65 to 1.1 for eight in ten. About a quarter of those were measured as diffusivities, which we multiplied by our own heat capacities. For 19 oxide and nitride films the median was 0.8 too, but that range was 0.5 to 1.6, and it predicted the changes between one laboratory's films no better than assuming none. In–Zn and In–Ga–Zn oxides read 0.45 to 0.75, and no oxide of Hf or Zr could be checked. Other temperatures are nearly unchecked, and the cold values can be much lower still, as Si₃N₄'s was at 100 K.", "at_300_k_w_per_m_k": 0.912, "along_x_y_and_z_at_300_k_w_per_m_k": [0.853, 0.984, 0.899], "by_temperature_w_per_m_k": {"100 K": 0.43, "150 K": 0.616, "200 K": 0.75, "250 K": 0.845, "300 K": 0.912, "400 K": 0.997, "500 K": 1.04, "600 K": 1.07}}, "dielectric_response": {"method": "Perturbation theory in r²SCAN+rVV10 by our DFT code, on a shifted 2×2×2 mesh, with the ions' part from the harmonic modes at Γ. One soft mode can dominate that part in a cell.", "known_error": "These weren't themselves checked against measurements. In 356 oxide cells both constants were a median 2% above those of a method in VASP, whose static constant erred by about 25% against measured oxides. That one was 1.6 to 1.8 times too high for five of nine films with much La or Zr, and only 0.4 to 0.6 of the four highest measured constants, those of Nb₂O₅, SrTa₂O₆, LaLuO₃ and a bismuth borate.", "electronic_dielectric_constant": 4.65, "static_dielectric_constant": 28.1, "mean_born_charges_e": {"Al": 3.19, "La": 4.4, "O": -2.51, "Ti": 4.77}}, "run_times": ["r²SCAN+rVV10 relaxation, perturbation theory with a field and Allen–Feldman sums in our DFT code (100 atoms): 564 s on 16 vCPUs (AMD EPYC)."]}